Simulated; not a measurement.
{"formula": "Ti2InC", "space_group": "P6_3/mmc", "property": "the optical frequencies, with the atoms that move in each", "method": {"name": "lattice dynamics at Γ, starting from the crystal as relaxed in revPBE", "program": "our DFT code", "run_in": "revPBE", "as_run": ["Our DFT code calculated the vibrations at Γ by perturbation theory in revPBE, for the relaxed crystal."], "in_general": "The harmonic frequencies at the zone centre of the primitive cell are calculated in the ground state's own method and magnetic order, for a metal or an insulator. They leave out the longitudinal shift, anharmonicity and the rest of the zone, so they can't show that a crystal is stable. Against 15 or more crystals' measurements, r²SCAN's and HSE06's highest frequency was typically 2 or 3% off, more if soft. Our DFT code gives the force constants, or VASP the forces on displaced atoms, from which our own scripts take them. The scripts impose the crystal's symmetry and the acoustic sum rule, and find the modes."}, "notes": ["Our DFT code calculated the vibrations at Γ by perturbation theory in revPBE, for the relaxed crystal."], "structure": {"cell": {"a": 3.161, "c": 14.308}, "sites": [["Ti", "4f", "1/3", "2/3", 0.5777], ["In", "2c", "1/3", "2/3", 0.25], ["C", "2a", 0, 0, 0]], "relaxed_in": "revPBE", "starting_structure": "a calculated one from the Materials Project"}, "values": {"lowest_optical_vibration_at_Γ_in_cm⁻¹": 63, "highest_vibration_at_Γ_without_the_longitudinal_shift_in_cm⁻¹": 613}, "notes_on_the_results": {"notes": ["Optical vibrations at Γ in cm⁻¹, each with the element that has the largest share of its kinetic energy: 63 (×2, 100% In), 81 (×2, 89% Ti), 92 (×2, 48% In), 121 (98% In), 137 (90% Ti), 185 (48% In), 251 (×2, 100% Ti), 255 (×2, 100% Ti), 355 (100% Ti), 363 (98% Ti), 562 (89% C), 570 (90% C), 611 (×2, 89% C), 613 (×2, 89% C).", "Each element's frequency in cm⁻¹, if one of its atoms moved in every primitive cell, all in step, with the other atoms held, as a root mean square over sites and directions: Ti 257, In 91 and C 565. That leaves out the forces between an atom and its own copies, the nearest 3.2 Å away, so an atom that moved alone could be far faster. The root mean square of all the frequencies at Γ, with the three acoustic ones as zero, is 339 cm⁻¹."]}, "run_times": {"this_calculation": ["Our DFT code, revPBE DFPT Γ-point phonons with their ground state (8 atoms, 1,024 k-points): 56 s on 16 vCPUs (AMD EPYC)."]}}